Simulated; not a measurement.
{"formula": "Ca3Mn2Cu2Sb4", "space_group": "P-3m1", "property": "Bader charges", "method": {"name": "r²SCAN, with Bader's analysis of the density", "program": "our DFT code", "known_error": "In our tests on over 100 crystals, our DFT code's and VASP's mean charges of an element differed by 0.01 e in the median, and by about 0.3 e at most, in perchlorates, where our DFT code's match a calculation with all the electrons."}, "notes": ["Sites are numbered by element in the order of the structure's list, and are given only where an element's atoms differ by 0.05 e or more.", "A Bader charge is not an oxidation state: in a salt it's usually smaller, and in an alloy it also counts how the atoms share the space.", "Our own script averages the atoms' charges, and gives any maximum of the density on a bond between two like atoms of a non-metal or metalloid to those atoms.", "Electrons between the atoms, as in an electride, count as an atom's unless the density has a maximum there.", "The values leave out spin–orbit coupling.", "The remaining notes are on the crystal's structure and ground state.", "r²SCAN can give a metal moments that are too large, or that the real one lacks, and can choose the wrong order."], "caution": "The crystal's structure or ground state is in some doubt; see the notes after the results.", "values": {"mean_charges_e": {"Ca": 1.44, "Mn": 0.73, "Cu": -0.26, "Sb": -1.31}, "charges_of_unlike_sites_e": {"Sb1": -1.18, "Sb2": -1.44}, "mean_basin_volumes_Å3": {"Ca": 14.7, "Mn": 16.6, "Cu": 19.3, "Sb": 38.8}}, "structure": {"cell": {"a": 4.462, "c": 15.733}, "sites": [["Ca", "1a", 0, 0, 0], ["Ca", "2c", 0, 0, 0.2608], ["Mn", "2d", "1/3", "2/3", 0.4448], ["Cu", "2d", "1/3", "2/3", 0.8673], ["Sb", "2d", "1/3", "2/3", 0.1303], ["Sb", "2d", "1/3", "2/3", 0.6176]], "relaxed_in": "r²SCAN", "starting_structure": "a calculated one from the Alexandria database"}, "ground_state": {"method": "r²SCAN", "program": "our DFT code", "energy_above_hull_meV_per_atom": 1, "magnetic_order": "antiferromagnetic"}, "notes_on_the_results": {"notes": ["The remaining notes are on the crystal's structure and ground state.", "The ground state's bands, in r²SCAN, touch or overlap only slightly, and that functional can close a real gap.", "Spin–orbit coupling takes the ground state's density of states at the Fermi level from 0.03 to 0.08 per eV per atom."]}, "run_times": {"this_property": ["Our DFT code, r²SCAN single point with Bader charges (22 atoms, 288 k-points, spin-polarised): 77 s on 16 vCPUs (Intel Xeon)."]}}